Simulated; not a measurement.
{"formula": "La2Si2O7", "space_group": "P2_1/c", "property": "barrier to an ion's migration", "of": {"ion": "La", "charge": 3, "mechanism": "interstitial", "path": "the easiest"}, "method": {"name": "r²SCAN in a supercell, on paths from nudged elastic bands in the learned potential PET-MAD", "program": "The DFT code, with UPET 0.3.1 and ASE 3.30 for the paths", "known_error": "For insulators' own interstitials we have compared only four barriers with measurements, and plain r²SCAN was 0.2 to 0.4 eV too low for F in three fluorites, and 0.06 for Ag in AgBr; the highest of those barriers is about 1.0 eV."}, "notes": ["The barrier is the least energy, above the lowest form of one isolated interstitial, at which the hops that were found join into an endless path. The energy to make the interstitial, its binding to other defects, and zero-point motion are left out.", "The potential's own figures, the hops' lengths and the size corrections come from structures that the learned potential PET-MAD relaxed and DFT didn't. The potential was trained on r²SCAN, and has no notion of charge.", "Each energy has its own size correction, for the strain between the defect and its periodic copies, which the potential finds in a cell of 264 atoms. By a sum over point charges, the charge's interaction with its copies makes the barrier too high by about 1.0 eV divided by the static permittivity, which wasn't calculated.", "The search follows a limited number of forms and hops, and can miss a lower path.", "Fixed settings of the search for hops, unless a run says otherwise: BFGS relaxes the defect's forms to 0.015 eV/Å or for 150 steps, whichever comes first. Each hop is first relaxed halfway along, in up to 5 of the roomiest ways past the atoms in between. Only hops that may bear on a barrier, and a few more, get a band, by one of those ways. Another way gets one only if its middle lies below that band's top, so a lower way can be missed. A band starts with 5 to 9 images between its ends, and has springs of 1 eV/Å² and the improved tangent. FIRE moves it to 0.3 eV/Å or for 25 steps, and then, with its top image climbing and looser limits for the others, to 0.04 eV/Å or for 80 steps. A band that passes a resting place is split there. A top image that hasn't settled is then moved on its own, by BFGS. A hop is given up if its ends relax to other places, if over 0.12 eV/Å is left on its top image, or if an atom jumps over 2.2 Å between images. In a larger cell BFGS relaxes each form and saddle to 0.01 eV/Å or for 110 steps, with a saddle kept from moving along its band. Any band still running 120 minutes into the search is stopped, and so is any relaxation at 180 minutes.", "Fixed settings of DFT's correction of a hop: it takes up to 10 quasi-Newton steps, which start from the potential's force constants and move no atom over 0.2 Å. They end once the next is predicted to change the energy by under 0.02 eV, or 0.06 after the last that is allowed, and that change is added. A saddle whose first forces reach 0.15 eV/Å (rms) is also tested by a step off it, if any step is left.", "The remaining notes are on the crystal's structure and ground state.", "The gap in r²SCAN is typically 20 to 30% too narrow, by our tests."], "caution": "The crystal's structure or ground state is in some doubt; see the notes after the results.", "structure": {"cell": {"a": 5.444, "b": 8.794, "c": 14.23, "beta": 112.09}, "sites": [["La", "4e", 0.0201, 0.189, 0.2673], ["La", "4e", 0.346, 0.1097, 0.5891], ["Si", "4e", 0.2945, 0.7431, 0.028], ["Si", "4e", 0.4113, 0.5094, 0.6795], ["O", "4e", 0.0754, 0.6529, 0.0598], ["O", "4e", 0.2277, 0.7339, 0.9077], ["O", "4e", 0.2462, 0.5856, 0.7417], ["O", "4e", 0.2738, 0.035, 0.7538], ["O", "4e", 0.3345, 0.1683, 0.1734], ["O", "4e", 0.3315, 0.5821, 0.5668], ["O", "4e", 0.4294, 0.1445, 0.4208]], "relaxed_in": "r²SCAN", "starting_structure": "a calculated one from the Materials Project"}, "values": {"barrier_eV": 2.0, "path_crosses_the_crystal": "along b", "hops_calculated_in_DFT": [{"between": "two like interstitial sites", "atoms_move_by_Å": [3.51, 3.09], "saddle_above_the_lowest_form_eV": 2.0}], "neighbours_of_the_ion_that_moves_farthest": {"at_the_limiting_saddle": "6 O at 2.32 to 2.64 Å, 1 more O at 2.84 Å and 3 Si at 2.87 to 3.04 Å", "nearest_other_atom_there": "O at 3.05 Å", "nearest_O_there_had_they_not_moved": "2.05 to 3.41 Å", "nearest_O_when_it_is_on_its_lattice_site": "8 at 2.43 to 2.83 Å"}, "size_correction_in_the_barrier_eV": -0.24, "by_the_learned_potential_alone": {"barrier_eV": 1.47, "energies_along_the_limiting_hop_without_size_correction_eV": [0.0, 0.37, 1.45, 1.71, 1.48, 0.7, 0.0], "limiting_hop_bows_by_Å": 0.3}}, "ground_state": {"method": "r²SCAN", "program": "dft", "energy_above_hull_meV_per_atom": 5, "magnetic_order": "none"}, "notes_on_the_results": {"notes": ["The supercell has 88 atoms and repeats every 10.3 Å, with the crystal's lattice held. The interstitial is made by adding La³⁺, against a uniform background charge, so no polaron goes with it. A real interstitial may take a lower charge than that.", "As the potential relaxes it, without DFT, the interstitial is at (0.19, 0.43, 0.44), with 9 O at 2.50 to 2.72 Å and 6 Si at 3.15 to 3.30 Å.", "On the potential's interstitial and saddle, r²SCAN found forces of 0.48 eV/Å (rms). Relaxing them in r²SCAN moved atoms by up to 0.29 Å. That took 2 steps for the interstitial and 4 steps for the saddle.", "Of 4 candidate hops, the potential has a finished band for 3. With no correction for the cell's size, it has the limiting hop's top at 1.71 eV. The lowest hops that this calculation left to the potential are one of 3.40 Å, with its top at 1.75 eV; one of 3.43 Å, at 1.85 eV. Those with no finished band include one of 5.44 Å along a, whose roughly relaxed middle lies at 4.92 eV.", "By the potential alone, on structures that it relaxed and with its size corrections, joining hops into one network in the (1 0 −2) plane takes 0.38 eV more than its own easiest path. The network's highest saddle has no such correction, and can be 0.2 eV off.", "Joining hops into one network in all three directions takes 2.24 eV without a size correction, by a calculation that rests partly on structures which only the potential relaxed.", "In the supercell the potential has 1.71 eV for the saddle that limits its own easiest path, and on the same structures, with no atom moved, a second potential, PET-OMat, has 1.59 eV.", "The remaining notes are on the crystal's structure and ground state.", "The crystal lies 5 meV per atom above another structure of this formula, in space group P4_1."]}, "run_times": {"this_property": ["The learned potential PET-MAD, relaxations and nudged elastic bands for an interstitial's hops, then single points of the smaller cell in PET-OMat (89 atoms, at least 3 paths, minima and saddles relaxed again with 265 atoms): 11 min on 16 vCPUs (AMD EPYC).", "The learned potential PET-MAD, finite-difference Hessian to precondition DFT's steps, 2 runs (89 atoms): 92 to 94 s each on 4 vCPUs (AMD EPYC).", "r²SCAN single point, 9 runs (89 atoms, 1 k-point, charged cell): 22 to 32 s each on 4 vCPUs (AMD EPYC), summing to 4.2 min.", "Together these used 3.5 vCPU-hours."]}}